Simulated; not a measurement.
{"formula": "Ba2SrGe12O27", "space_group": "C2", "property": "spin–orbit splittings at the band edges", "method": {"name": "r²SCAN with spin–orbit coupling", "program": "dft", "known_error": "In our tests on 11 semiconductors with no atom heavier than tellurium, r²SCAN's split-off energies were typically 5% under the measured ones (in Carrier and Wei, arXiv:cond-mat/0403409), while its gaps are usually too narrow, and its spin splittings have had only one test against measurement (Sakano et al., arXiv:1205.3005)."}, "notes": ["The bands, and so the gap, were made self-consistent with spin–orbit coupling, with no atom moved.", "The remaining notes are on the crystal's structure and ground state.", "The gap in r²SCAN is typically 20 to 30% too narrow, by our tests."], "values": {"r²SCAN_gap_without_the_coupling_eV": 4.04, "r²SCAN_gap_with_the_coupling_eV": 4.04, "valence_top_at": "Γ", "conduction_bottom_at": "Γ", "valence_spin_splitting_meV": 0, "valence_spin_splitting_coefficient_α_eV_Å": "under 0.05", "conduction_spin_splitting_meV": 0, "conduction_spin_splitting_coefficient_α_eV_Å": "under 0.05"}, "structure": {"cell": {"a": 20.029, "b": 11.56, "c": 4.76, "beta": 90.48}, "sites": [["Ba", "4c", 0.1659, 0.0004, 0.0027], ["Sr", "2a", 0, 0.4938, 0], ["Ge", "2a", 0, 0.1676, 0], ["Ge", "2b", 0, 0.986, 0.5], ["Ge", "4c", 0.074, 0.7499, 0.4021], ["Ge", "4c", 0.0887, 0.2578, 0.5], ["Ge", "4c", 0.1653, 0.6641, 0.8969], ["Ge", "4c", 0.1682, 0.4842, 0.405], ["Ge", "4c", 0.2445, 0.259, 0.5908], ["O", "2b", 0, 0.6782, 0.5], ["O", "4c", 0.0314, 0.2904, 0.7659], ["O", "4c", 0.0446, 0.0599, 0.763], ["O", "4c", 0.0544, 0.8947, 0.3034], ["O", "4c", 0.0759, 0.1541, 0.2363], ["O", "4c", 0.0885, 0.6576, 0.1189], ["O", "4c", 0.1048, 0.3854, 0.2992], ["O", "4c", 0.1241, 0.5515, 0.6735], ["O", "4c", 0.1307, 0.7824, 0.6711], ["O", "4c", 0.1624, 0.2186, 0.6914], ["O", "4c", 0.2006, 0.78, 0.1278], ["O", "4c", 0.2061, 0.5538, 0.1249], ["O", "4c", 0.2414, 0.4069, 0.4985], ["O", "4c", 0.2429, 0.6584, 0.6763]], "relaxed_in": "r²SCAN", "starting_structure": "a guess, made by putting other elements into another crystal's structure, and relaxing or resizing it with learned potentials"}, "ground_state": {"method": "r²SCAN", "program": "dft", "energy_above_hull_meV_per_atom": 1, "magnetic_order": "none"}, "notes_on_the_results": {"notes": ["Without the coupling, neither edge is a threefold level that lies clear of the other bands, so no split-off energy is given.", "Spins at the valence edge: the band's two branches lie within 1 meV of each other. Near Γ they have no splitting that is linear in k, or one with a coefficient under 0.05 eV Å.", "Spins at the conduction edge: the band's two branches lie within 1 meV of each other. Near Γ they have no splitting that is linear in k, or one with a coefficient under 0.05 eV Å."]}, "run_times": {"this_property": ["r²SCAN+SOC single point with band energies (42 atoms, 16 k-points, with a search for the band edges over many further k-points): 3.9 min on 16 vCPUs (AMD EPYC)."]}}